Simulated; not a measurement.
{"formula": "WSe2", "space_group": "P6_3/mmc", "property": "relaxed structure and ground state", "method": {"name": "LDA", "program": "dft", "in_general": "The crystal is relaxed with density functional theory in a plane-wave PAW code, using LDA, the local density approximation, with spin. DFT starts from a learned potential's guess (PET-MAD or PET-OMat) where that lies near the starting structure, and from the starting structure too where the guess goes far. A few collinear magnetic orders are tried wherever a moment survives, and the relaxation keeps the starting symmetry unless such an order lowers it. All this is at 0 K, for perfectly ordered crystals, without zero-point energy, spin–orbit coupling, a Hubbard U or long-range dispersion forces.", "caveats": ["Its PAW files were made for PBE, and in tests two programs' LDA formation energies typically differed by 0.01 eV per atom, and by 0.02 in oxides."]}, "structure": {"cell": {"a": 3.25, "c": 12.818}, "sites": [["W", "2c", "1/3", "2/3", 0.25], ["Se", "4f", "1/3", "2/3", 0.62]], "relaxed_in": "LDA", "starting_structure": "a measured one from the Crystallography Open Database", "before_relaxation": {"space_group": "P6_3/mmc", "cell": {"a": 3.282, "c": 12.96}, "sites": [["W", "2c", "1/3", "2/3", 0.25], ["Se", "4f", "1/3", "2/3", 0.6211]]}}, "values": {"volume_Å3_per_atom": 19.54, "density_g_per_cm3": 9.68, "formation_energy_eV_per_atom": -0.607, "band_gap_eV": 0.86, "least_direct_gap_eV": 1.61, "magnetic_order": "none"}, "measured": ["Measured at an unlisted temperature: a = 3.282 Å and c = 12.960 Å (Schutte et al., Journal of Solid State Chemistry, 1987; COD 9012193). The relaxed volume is 3.0% smaller. In the measured cell, the relaxed fractional coordinates put every atom within 0.02 Å of its measured place."], "notes_on_the_results": {"notes": ["Relaxed WSe₂: space group P6_3/mmc, 6 atoms in the primitive cell, 19.54 Å³ per atom, 9.68 g/cm³", "Neighbours: W has 6 Se at 2.51 Å and 6 W at 3.25 Å [WSe₆ trigonal prism]. Se has 3 W at 2.51 Å.", "The strongest bonds, judged by their lengths, form layers, and the shortest contact between those is Se–Se at 3.60 Å.", "Formation energy: −0.607 eV per atom, from bcc W (space group Im-3m) and trigonal Se (space group P3_121).", "Magnetism: no moments survive from a start with parallel spins.", "Band gap (LDA): 0.86 eV, indirect, from Γ to a point near k = (0.18, 0.18, 0). The least direct gap is 1.61 eV, at K. Here k is in the reciprocal axes of the conventional cell."]}, "run_times": {"this_calculation": ["LDA single point (6 atoms, 98 k-points, spin-polarised): 7 s on 4 vCPUs (Intel Xeon).", "LDA relaxation, 3 runs (6 atoms): from 4 s (98 k-points, 2 steps) to 11 s (432 k-points, 4 steps) on 4 vCPUs (Intel Xeon), summing to 26 s.", "LDA single point with band energies, 2 runs (6 atoms, 300 k-points): 3 s (bands at 20 k-points) and 12 s (bands at 124 k-points) on 4 vCPUs.", "Together these used 3.2 vCPU-minutes."]}}